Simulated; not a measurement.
{"formula": "BaSnS3", "space_group": "Pnma", "property": "point defect", "of": {"defect": "K on Ba's site"}, "method": {"name": "r²SCAN+rVV10 supercell at one k-point, searched from several starting structures in PBEsol, corrected for its size, and set against HSE06's band edges", "program": "VASP 6.6.1, with our DFT code for the band edges and the permittivity, and pydefect 0.10.1 for the correction", "known_error": "Twenty-four acceptors' levels were 0.26 eV from measured ones on average, and mostly too deep; formation energies were 0.5 eV off for Schottky and Frenkel pairs, nearly all in halides, and a like calculation of neutral oxygen vacancies was 0.8 eV off."}, "notes": ["Charges from +3 to −1 were calculated, in a supercell of 80 atoms whose images lie 11.6 Å apart. There, at one mean-value k-point, away from Γ, VASP relaxed 15 defect structures with PBEsol, and then, with r²SCAN+rVV10, the best at each charge that the defect held. A relaxation stops, often at its first step in the second functional, once it is predicted to gain under 4 meV more in the first or 8 meV in the second, and that gain is counted. One that runs out of steps may have up to 50 meV left. The size correction (after Kumagai and Oba) uses a static permittivity of 12 to 20 by axis.", "The remaining notes are on the crystal's structure and ground state.", "The gap in r²SCAN+rVV10 is typically 20 to 30% too narrow, by our tests."], "caution": "Some of these results are doubtful; see the notes after them.", "structure": {"cell": {"a": 8.533, "b": 3.933, "c": 14.56}, "sites": [["Ba", "4c", 0.0775, 0.25, 0.174], ["Sn", "4c", 0.3322, 0.25, 0.9427], ["S", "4c", 0.21, 0.25, 0.7903], ["S", "4c", 0.3387, 0.25, 0.5025], ["S", "4c", 0.4719, 0.25, 0.1011]], "relaxed_in": "r²SCAN+rVV10", "starting_structure": "a calculated one from the Materials Project"}, "values": {"host_band_gap_eV": 1.69, "stable_charges": [1, -1], "further_charges_may_be_stable": true, "transition_levels": [{"charges": "+1/-1", "above_valence_band_eV": 0.28, "below_conduction_band_eV": 1.41}], "formation_energy_with_fermi_level_at_valence_band_top_eV": {"+2": 0.76, "+1": 0.68, "-1": 1.23}, "formation_energy_with_fermi_level_in_mid_gap_eV": 0.39, "growth_for_these_energies": {"favours_the_defect": "most", "chemical_potentials_from_elements_at_0_K_eV": {"K": -2.59, "Ba": -5.25}, "in_equilibrium_with": ["solid KSnS₄ from the Materials Project", "solid K₂Sn₂S₅ from the Materials Project"]}}, "ground_state": {"method": "r²SCAN+rVV10", "program": "our DFT code", "energy_above_hull_meV_per_atom": 0, "magnetic_order": "none"}, "notes_on_the_results": {"notes": ["Aligned by the mean electrostatic potential, HSE06's valence-band top lies 0.37 eV below r²SCAN+rVV10's, and its conduction-band bottom 0.16 eV above r²SCAN+rVV10's, whose gap is 1.16 eV with the supercell's settings. These values leave out spin–orbit coupling, which hardly changes the ground state's gap. Unless it is said below, a deep level stays put while those edges move, so its depth changes by that edge's shift.", "The level (+1/−1) is where those two charges cross, but the charge 0 may be stable between them, since the search for a trapped hole found only one that has at most a quarter of its orbital on any one atom, and whose depth this method can't give. Such a carrier can still be a small polaron that one atom shares with its neighbours. By r²SCAN or r²SCAN+rVV10, with the self-interaction taken out, most that we examined had over two thirds of their orbital on seven atoms. The charge of +1 may not be stable at all, since the state at a charge of 0 may lie lower.", "At a charge of −1, it has 9 S at 3.19 to 3.58 Å and 2 Ba at 3.84 Å, where Ba had 9 S at 3.17 to 3.53 Å and 2 Ba at 3.93 Å. At a charge of +1, it has 7 S at 3.01 to 3.13 Å, where Ba had 9 S at 3.17 to 3.53 Å (of which 2 S are now 3.81 Å away), and lies 0.4 Å off the site, and 2 S atoms have moved 0.9 Å off their sites, and two S have formed a bond of 2.11 Å.", "These further numbers aren't settled. At a charge of 0 the search for a trapped hole found one that is bound by 0.35 eV, but only 16% of it lies on its leading atom. The distortion that traps the hole costs 0.20 eV, so that its light would peak at 1.14 eV.", "With the Fermi level less than 0.46 eV below the conduction-band bottom its energy is below zero, so it would form until it had pushed the Fermi level back.", "At a charge of +2, where it isn't stable, the last carriers may be the band's own, which only so small a cell holds near the defect. This K has no valence electron left to give once the defect's charge is −1, so at +1 the further holes are on the host's atoms. Only the nearest neighbours are listed, so longer bonds may be left out."]}, "run_times": {"this_property": ["Our DFT code, r²SCAN single point, 2 runs (20 atoms): 16 s (20 k-points) and 21 s (84 k-points) on 4 vCPUs (AMD EPYC).", "Our DFT code, r²SCAN single point with band energies, 2 runs (20 atoms, 20 k-points): 7 s (bands at 25 k-points) and 12 s (bands at 46 k-points) on 16 vCPUs (AMD EPYC).", "Our DFT code, r²SCAN single point with band energies (20 atoms, 20 k-points, bands at 7 k-points): 9 s on 4 vCPUs (AMD EPYC).", "Our DFT code, HSE06 single point with band energies (20 atoms, 32 k-points, bands at 4 k-points): 2.7 min on 32 vCPUs (AMD EPYC).", "Our DFT code, r²SCAN single point with band energies (20 atoms, 42 k-points, bands at 4 k-points): 19 s on 4 vCPUs (AMD EPYC).", "Our DFT code, r²SCAN DFPT Γ-point phonons, permittivity and Born charges with their ground state (20 atoms, 48 k-points, further k-points of its own for the field's response): 87 s on 16 vCPUs (AMD EPYC).", "pydefect, finite-size charge corrections, 24 runs: 2 to 7 s each on 4 vCPUs (AMD EPYC), summing to 74 s.", "Its runs, timed or not, include those on the perfect crystal, and any on an element, but not those behind its hull of competing phases."]}}